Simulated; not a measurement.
{"title": "Dissociative adsorption, on bare monoclinic ZrO₂(-111): ZnEt₂ dissociates at its bond to Et", "sort": "dissociative adsorption", "process": "Steps of this sort occur in chemical vapour and atomic layer deposition. These molecules and this surface are one of many combinations that were calculated for comparison, and need not be a working process.", "equation": "ZnEt₂ → ZnEt* + Et*", "notation": "A star marks what is bound to the surface. Et is ethyl.", "surface": "bare monoclinic ZrO₂(-111)", "molecules": ["ZnEt₂, diethylzinc (DEZ)"], "series": [{"series": "on several surfaces: ZnEt₂ dissociates at its bond to Et", "what_changes": "the surface", "here": "bare monoclinic ZrO₂(-111)"}, {"series": "on bare monoclinic ZrO₂(-111): ZnEt₂ loses one Et after another, the first as it arrives from the gas", "what_changes": "the number of ligands already lost", "here": 0}], "method": {"slab": "The slab was cut from the bulk crystal, with 3 trilayers, of which the lowest is held. Its back is bare and relaxed. The cell has r²SCAN+rVV10's own lattice constants. For this record DFT relaxed all but the 36 held atoms of the slab's 108 (Zr₃₆O₇₂), in a periodic cell of 11.97 by 12.18 Å at 114° (1.33 nm²) that is 25 Å high. Any DFT that went into making the slab beforehand, as for its lattice constants, was done in our DFT code, another plane-wave PAW code.", "dft": "Plane-wave PAW DFT in VASP 6.6.1, with a cutoff of 500 eV, the Γ point alone, Gaussian smearing of 0.01 eV and a dipole correction. Each gas is one molecule in a box, at the same cutoff. The PAW datasets are VASP's C_GW_new, H_GW, O_GW_new, Zn_GW and Zr_sv_GW, whose projectors are applied in real space on slabs. Structures were converged on r²SCAN+rVV10's own forces, to 0.03 eV/Å unless a doubt says otherwise, by our optimiser, in which a learned potential only chooses the next point. Each energy is then a single point from a fresh start, with its total moment held at a whole number. Where a closed shell on a slab had orbitals that polarise easily, or a narrow gap, a start with opposed moments was tried too, and a triplet if that won, if the gap was narrow or, in r²SCAN+rVV10, if one atom had filled and empty levels close together. A molecule with a small gap was tried at other total moments. Other methods began from r²SCAN+rVV10's moments, and on a slab kept an open shell's total. The lowest state is given, and that search can miss a lower one. The values in HSE06-D3(BJ), rev-vdW-DF2 and RPBE are such single points on r²SCAN+rVV10's structures, and not those methods' own minima or saddles. RPBE has no dispersion term, so can put a state that dispersion binds, as it does a large adsorbed molecule, far too high. Short launches in RPBE start each run, seed its spins, and print the charges of r²SCAN+rVV10's orbitals, which they then hold still. Their energies and forces, of which VASP can warn, aren't used.", "search": "Paths were searched with the potential PET-MAD (PET-MAD-S 1.6, learned from r²SCAN without spin), with D3(BJ) added. From 16 choices of reacting atoms it relaxed 224 poses with the bonds half made, tried to climb from 33 of them to saddles, and drove the bonds from 20 other starts, and found 24 paths, repeats included. The choices were of these sorts: with the molecule's Zn brought to an O atom bonded to two Zr, and its C to a Zr atom bonded to six O, across the bond between those; with the molecule's Zn brought to an O atom bonded to two Zr, and its C to a Zr atom bonded to six O; with the molecule's Zn brought to an O atom bonded to three Zr, and its C to a Zr atom bonded to six O, across the bond between those; with the molecule's Zn brought to an O atom bonded to three Zr, and its C to a Zr atom bonded to six O; with the molecule's Zn brought to an O atom bonded to four Zr, and its C to a Zr atom bonded to six O; with the molecule's Zn brought to an O atom bonded to four Zr, and its C to a Zr atom bonded to six O, across the bond between those. A second learned potential made 191 further searches for saddles and relaxed 200 poses of the adsorbed gas. The path that is given began as the second potential's proposal. 4 of the lowest paths were then tried in DFT. The record gives one that runs downhill from the gas if there is one, and otherwise the lowest, preferring those without side reactions. Each saddle has a negative curvature in DFT, and was followed down on both sides. A lower path, or another reaction altogether, may exist. Any barrier between the gas and the path's start wasn't searched for in DFT.", "zero_point_terms": "They are harmonic, from the vibrations of 19 atoms at and around the reacting bonds, with all the others held. Each is for r²SCAN+rVV10's own states, and needn't suit a method whose value is between others. None is given for a value whose free molecule isn't wholly among those atoms. DFT's are from central differences of 0.03 Å, which soften the turning of an X–H, so that a free H₂'s or HF's reads up to about 200i cm⁻¹. "}, "known_errors": ["This sort of step missed our check against measurements. Against 2 measured activation energies of water's and methanol's sticking on Si(001), with zero-point terms added, r²SCAN+rVV10 was off by 0.45 eV on average (123% of their mean size), and too low in each. On the same structures the error was 0.27 eV (74%) in HSE06-D3(BJ), 0.33 eV (92%) in rev-vdW-DF2, 0.15 eV (40%) in RPBE. An apparent activation energy of sticking is only a rough measure of the saddle's energy from the gas. No precursor was checked. These checks, and any counts of repeated searches, are from calculations in our DFT code, another code. On our DFT code's structures for 81 cases, VASP's barriers and energies differed from that code's by a mean 0.016 eV in r²SCAN+rVV10 (1.4% of their mean size), by 0.009 eV or less in HSE06-D3(BJ) and RPBE (under 1%), and by 0.031 eV in rev-vdW-DF2 (3%). In the 38 quickest of 64 cases that were repeated whole, r²SCAN+rVV10's values differed by a median 0.013 eV (1%). But three of those searches ended with another path or site, and had values up to fourfold, or 1.5 eV, apart.", "In 97 random steps of this kind, searched with one potential, a second search with twice the tries found a path more than 0.1 eV lower, or one with no barrier, in 16, where barriers averaged 0.9 eV. Three slower ones hadn't ended, and neither search can find a mechanism that wasn't among its routes.", "In our DFT code, a finer k-mesh moved barriers and reaction energies by under 0.01 eV on average (under 1%), and by 0.17 eV at most.", "Energies are electronic ones, extrapolated to no smearing, with no zero-point, thermal or entropy terms and no spin–orbit coupling. They hold for this slab and coverage, and the slab's size wasn't varied for this case."], "doubts": ["Some of these results are doubtful; see the notes after them."], "reacting_bonds": {"site_and_mechanism": "with the molecule's Zn brought to an O atom bonded to two Zr, and its C to a Zr atom bonded to six O, across the bond between those", "bonds_to_form": ["Zn109–O107", "C111–Zr97"], "bonds_to_break": ["Zn109–C111"], "bonds_free_to_break_or_stay": ["O107–Zr97"]}, "outcome": "One saddle was found on the path.", "values": [{"quantity": "barrier", "definition": "The energy of the saddle less that of the path's start.", "eV": {"r²SCAN+rVV10": 0.71, "HSE06-D3(BJ)": 0.65, "rev-vdW-DF2": 0.64, "RPBE": 0.38}, "agreement": "The slab's 3 methods with dispersion span 0.07 eV, or 10% of r²SCAN+rVV10's value.", "zero_point_term_to_add_eV": {"r²SCAN+rVV10": -0.02}}, {"quantity": "saddle's energy from the gas", "definition": "The energy of the saddle less that of the reactants apart. It's negative where the saddle lies below the gas's level.", "eV": {"r²SCAN+rVV10": -0.88, "HSE06-D3(BJ)": -1.02, "rev-vdW-DF2": -0.51, "RPBE": 0.91}, "agreement": "The slab's 3 methods with dispersion agree on the sign, and span 0.51 eV, or 58% of r²SCAN+rVV10's value. RPBE, without dispersion, has the opposite sign to r²SCAN+rVV10."}, {"quantity": "reverse barrier", "definition": "The energy of the saddle less that of the path's end.", "eV": {"r²SCAN+rVV10": 0.09, "HSE06-D3(BJ)": 0.08, "rev-vdW-DF2": 0.06, "RPBE": 0.07}, "agreement": "The slab's 3 methods with dispersion span 0.03 eV.", "zero_point_term_to_add_eV": {"r²SCAN+rVV10": -0.01}}, {"quantity": "largest rise", "definition": "Each method's own largest rise from one state to a later one, between the reactants and the products, among the states that it calculated. In r²SCAN+rVV10 it's from the path's start to the saddle.", "eV": {"r²SCAN+rVV10": 0.71, "HSE06-D3(BJ)": 0.65, "rev-vdW-DF2": 0.64, "RPBE": 0.91}, "agreement": "The slab's 3 methods with dispersion span 0.07 eV, or 10% of r²SCAN+rVV10's value.", "zero_point_term_to_add_eV": {"r²SCAN+rVV10": -0.02}}, {"quantity": "adsorption energy", "definition": "The energy of the path's start less that of the reactants apart. It's negative where the gas binds, before it reacts. Only places near the reacting sites were searched.", "eV": {"r²SCAN+rVV10": -1.59, "HSE06-D3(BJ)": -1.67, "rev-vdW-DF2": -1.15, "RPBE": 0.53}, "agreement": "The slab's 3 methods with dispersion agree on the sign, and span 0.52 eV, or 33% of r²SCAN+rVV10's value. RPBE, without dispersion, has the opposite sign to r²SCAN+rVV10."}, {"quantity": "reaction energy", "definition": "The energy of the path's end less that of the reactants apart. It's negative where the step releases energy. The product is the minimum in which this path ends, and may not be the lowest.", "eV": {"r²SCAN+rVV10": -0.97, "HSE06-D3(BJ)": -1.1, "rev-vdW-DF2": -0.57, "RPBE": 0.84}, "agreement": "The slab's 3 methods with dispersion agree on the sign, and span 0.53 eV, or 55% of r²SCAN+rVV10's value. RPBE, without dispersion, has the opposite sign to r²SCAN+rVV10."}, {"quantity": "reaction energy to the lowest product found", "definition": "The same equation's energy, to the lowest product of a separate search over sites and conformers, which a learned potential proposed and DFT relaxed. No path to that product was calculated. This case's series take this value. Its route or site, before it relaxed: with the molecule's Zn brought to an O atom bonded to two Zr, and its C to a Zr atom bonded to six O, across the bond between those. In it Zr97 is bonded to O94, O107, O103, O73, O76, C118 and O100; O107 is bonded to Zn109, Zr83 and Zr97; Zn109 is bonded to O107 and C111; C118 is bonded to H122, H123, C117 and Zr97.", "eV": {"r²SCAN+rVV10": -1.13, "HSE06-D3(BJ)": -1.25, "rev-vdW-DF2": -0.8, "RPBE": 0.66}, "agreement": "The slab's 3 methods with dispersion agree on the sign, and span 0.45 eV, or 40% of r²SCAN+rVV10's value. RPBE, without dispersion, has the opposite sign to r²SCAN+rVV10."}], "rate_constants": {"about": "log₁₀ of rates in s⁻¹ over one saddle at one site, by harmonic transition-state theory. Each takes its method's energies, and r²SCAN+rVV10's quantum vibrations of the atoms that the zero-point terms cover, with those under 50 cm⁻¹ raised to that. The spread is that of the methods with dispersion. It isn't the whole error, since tunnelling, other paths, anharmonic motion and the other atoms' entropy are left out. None is given where a barrier is too low for the theory, or from a molecule that the method binds by under 3kT. They haven't been checked against measurements, and aren't rates of growth or etching.", "tables": [{"of": "From the path's start over the saddle. The molecule can desorb instead, so this doesn't rank gases by how readily they react.", "rates": [{"celsius": 100, "log10_per_second": {"r²SCAN+rVV10": 3.4, "HSE06-D3(BJ)": 4.3, "rev-vdW-DF2": 4.4, "RPBE": null}, "spread_in_decades": 1.0}, {"celsius": 200, "log10_per_second": {"r²SCAN+rVV10": 5.5, "HSE06-D3(BJ)": 6.2, "rev-vdW-DF2": 6.3, "RPBE": null}, "spread_in_decades": 0.8}, {"celsius": 300, "log10_per_second": {"r²SCAN+rVV10": 6.8, "HSE06-D3(BJ)": 7.4, "rev-vdW-DF2": 7.4, "RPBE": null}, "spread_in_decades": 0.6}, {"celsius": 400, "log10_per_second": {"r²SCAN+rVV10": 7.7, "HSE06-D3(BJ)": 8.2, "rev-vdW-DF2": 8.3, "RPBE": null}, "spread_in_decades": 0.6}]}, {"of": "Backwards from the path's end over the saddle.", "rates": [{"celsius": 100, "log10_per_second": {"r²SCAN+rVV10": 11.7, "HSE06-D3(BJ)": 11.8, "rev-vdW-DF2": null, "RPBE": 11.9}}, {"celsius": 200, "log10_per_second": {"r²SCAN+rVV10": 11.9, "HSE06-D3(BJ)": 12.0, "rev-vdW-DF2": null, "RPBE": null}}, {"celsius": 300, "log10_per_second": {"r²SCAN+rVV10": 12.1, "HSE06-D3(BJ)": 12.2, "rev-vdW-DF2": null, "RPBE": null}}, {"celsius": 400, "log10_per_second": {"r²SCAN+rVV10": 12.2, "HSE06-D3(BJ)": null, "rev-vdW-DF2": null, "RPBE": null}}]}]}, "notes": ["HSE06-D3(BJ)'s exact exchange is on VASP's coarser grid (PRECFOCK = Fast). "], "states": {"about": "All of these are r²SCAN+rVV10's, unless a key names another method. An atom's number is its place in the cell, and a bonded neighbour is any atom within about 1.3 times the sum of the covalent radii, which at a saddle can be a mere contact. Energies count from the surface before the step, with any arriving gas far away. An imaginary wavenumber is from DFT's curvature along a direction that the optimiser's model gave, so its size is roughly a lower limit. A slab's gap and edges are those of the whole thin slab at its k-points, surface states and underside included, so they aren't the material's own. Where a molecule has no bound empty level, its LUMO is a state of its box. The dipole is the whole cell's, and is positive where its positive end is on top. Bader's charges are from VASP's smooth valence density, in basins that critic2 found, and in tests lay up to 0.23 e from those of our DFT code (about 6% of Si's, and 10% of H's). ", "in_order": [{"state": "the surface before the step", "is": "a minimum", "lengths_Å": {"O107–Zr97": 1.98}, "bonded_neighbours_Å": {"Zr97": "O107 1.98, O73 2.00, O94 2.13, O76 2.26, O103 2.27, O100 2.28", "O107": "Zr83 1.98, Zr97 1.98"}, "bader_charges_e": {"Zr97": 2.64, "O107": -1.21}, "gap_eV": {"r²SCAN+rVV10": 4.16, "HSE06-D3(BJ)": 5.25}, "band_edges_from_the_vacuum_eV": {"r²SCAN+rVV10": {"highest_filled": -6.88, "lowest_empty": -2.72}, "HSE06-D3(BJ)": {"highest_filled": -7.57, "lowest_empty": -2.32}}, "dipole_e_Å": 0.0}, {"state": "the arriving gas", "is": "a molecule of ZnC₄H₁₀", "lengths_Å": {"Zn109–C111": 1.93}, "bonded_neighbours_Å": {"Zn109": "C111 1.93, C118 1.93", "C111": "H115 1.10, H116 1.10, C110 1.53, Zn109 1.93"}, "bader_charges_e": {"Zn109": 0.74, "C111": -0.27}, "homo_lumo_gap_eV": {"r²SCAN+rVV10": 5.14, "HSE06-D3(BJ)": 5.56}}, {"state": "the path's start", "is": "a minimum", "energy_eV": -1.59, "lengths_Å": {"Zn109–O107": 2.1, "C111–Zr97": 2.83, "Zn109–C111": 2.03, "O107–Zr97": 2.07}, "bonded_neighbours_Å": {"Zr97": "O73 2.03, O107 2.07, O94 2.09, O76 2.23, O103 2.24, O100 2.36, C111 2.83", "O107": "Zr83 2.00, Zr97 2.07, Zn109 2.10", "Zn109": "C118 1.99, C111 2.03, O107 2.10, O100 2.24", "C111": "H115 1.10, H116 1.10, C110 1.53, Zn109 2.03, Zr97 2.83"}, "bader_charges_e": {"Zr97": 2.64, "O107": -1.26, "Zn109": 0.93, "C111": -0.36, "sum over the atoms from the gas": 0.0}, "gap_eV": {"r²SCAN+rVV10": 3.21, "HSE06-D3(BJ)": 4.14}, "dipole_e_Å": 0.16, "other_bonds_since_the_reactants": "O100–Zn109 formed"}, {"state": "the saddle", "is": "a saddle", "energy_eV": -0.88, "lengths_Å": {"Zn109–O107": 1.84, "C111–Zr97": 2.34, "Zn109–C111": 3.34, "O107–Zr97": 2.14}, "angles_deg": {"C111–Zn109–O107": 69, "Zr97–O107–Zn109": 113, "Zn109–C111–Zr97": 69, "O107–Zr97–C111": 90}, "bonded_neighbours_Å": {"Zr97": "O94 2.13, O107 2.14, O76 2.20, O103 2.21, O73 2.23, O100 2.37, C111 2.34", "O107": "Zn109 1.84, Zr83 2.10, Zr97 2.14", "Zn109": "O107 1.84, O86 2.28, C118 1.93", "C111": "H116 1.10, H115 1.11, C110 1.52, Zr97 2.34"}, "bader_charges_e": {"Zr97": 2.58, "O107": -1.27, "Zn109": 0.97, "C111": -0.37, "sum over the atoms from the gas": 0.1}, "gap_eV": {"r²SCAN+rVV10": 2.6, "HSE06-D3(BJ)": 3.51}, "dipole_e_Å": 0.06, "other_bonds_since_the_reactants": "O86–Zn109 formed"}, {"state": "the path's end", "is": "a minimum", "energy_eV": -0.97, "lengths_Å": {"Zn109–O107": 1.85, "C111–Zr97": 2.3, "Zn109–C111": 3.33, "O107–Zr97": 2.15}, "bonded_neighbours_Å": {"Zr97": "O94 2.11, O107 2.15, O103 2.22, O76 2.23, O73 2.23, O100 2.40, C111 2.30", "O107": "Zn109 1.85, Zr83 2.08, Zr97 2.15", "Zn109": "O107 1.85, O86 2.31, C118 1.93", "C111": "H115 1.10, H116 1.11, C110 1.52, Zr97 2.30"}, "bader_charges_e": {"Zr97": 2.58, "O107": -1.27, "Zn109": 0.98, "C111": -0.37, "sum over the atoms from the gas": 0.11}, "gap_eV": {"r²SCAN+rVV10": 2.62, "HSE06-D3(BJ)": 3.54}, "dipole_e_Å": 0.07, "other_bonds_since_the_reactants": "O86–Zn109 formed"}]}, "structures": {"about": "Positions in Å of the reacting groups and the atoms that hold them, with the vacuum along +z. The slab is periodic in its plane, so two bonded atoms may be printed a cell apart. The minima and saddles are r²SCAN+rVV10's.", "the path's start": "O73 0.44 10.30 12.32; O76 -2.36 11.07 12.70; Zr83 2.13 9.24 13.31; O86 0.87 7.60 13.44; O94 0.81 12.67 13.97; Zr97 -0.52 11.05 13.95; O100 -1.69 9.02 14.21; O103 -1.66 12.94 14.32; O107 1.02 9.97 14.81; Zn109 -0.42 9.10 16.06; C110 -2.82 10.84 16.59; C111 -1.29 10.83 16.66; H112 -3.29 11.66 17.13; H113 -3.19 10.96 15.55; H114 -3.25 9.90 16.96; H115 -0.99 10.78 17.71; H116 -0.91 11.82 16.36; C117 1.42 6.80 16.52; C118 -0.05 7.21 16.53; H119 1.96 7.24 17.36; H120 1.57 5.71 16.57; H121 1.96 7.18 15.63; H122 -0.64 6.43 16.01; H123 -0.44 7.11 17.55", "the saddle": "O73 0.39 10.03 12.38; O76 -2.38 11.04 12.73; Zr83 2.12 9.22 13.28; O86 0.93 7.54 13.90; O94 0.78 12.62 13.92; Zr97 -0.64 11.03 14.08; O100 -1.66 8.90 14.16; O103 -1.67 12.98 14.29; O107 1.07 10.04 14.91; Zn109 0.61 8.56 15.91; C110 -2.23 9.74 16.93; C111 -1.71 10.95 16.15; H112 -2.56 10.00 17.95; H113 -3.09 9.27 16.44; H114 -1.49 8.94 17.04; H115 -0.90 11.44 16.72; H116 -2.50 11.71 16.14; C117 1.51 5.99 16.84; C118 0.51 7.10 17.16; H119 2.53 6.36 16.71; H120 1.56 5.23 17.64; H121 1.22 5.43 15.94; H122 -0.51 6.69 17.19; H123 0.69 7.50 18.16", "the path's end": "O73 0.39 10.01 12.38; O76 -2.38 11.03 12.73; Zr83 2.13 9.22 13.28; O86 0.92 7.54 13.88; O94 0.77 12.61 13.91; Zr97 -0.61 11.04 14.09; O100 -1.71 8.91 14.23; O103 -1.68 12.97 14.29; O107 1.10 10.03 14.90; Zn109 0.69 8.55 15.94; C110 -1.41 9.94 17.27; C111 -1.53 11.01 16.20; H112 -2.02 10.14 18.16; H113 -1.71 8.95 16.91; H114 -0.38 9.87 17.65; H115 -1.21 11.98 16.60; H116 -2.61 11.17 15.98; C117 1.61 5.92 16.78; C118 0.63 7.04 17.14; H119 2.63 6.27 16.61; H120 1.67 5.15 17.55; H121 1.27 5.37 15.88; H122 -0.39 6.65 17.20; H123 0.86 7.42 18.14"}, "notes_on_the_results": {"doubts": ["At the saddle none of the step's own bonds is clearly forming or breaking: each is either well beyond a bond's length or little changed by the unstable mode, in which H114 moves most. So it's either a very loose saddle or that of another motion on the way, such as a group's turning. Values that rest on it are this path's, and a better path may lie lower."]}, "run_times": ["search for the step's paths with the learned potential PET-MAD and D3(BJ) (123 atoms): 6,009 s on 16 vCPUs (AMD EPYC).", "first guesses at the step's saddles with the learned potential PET-MAD and D3(BJ) (123 atoms): 505 s on 16 vCPUs (AMD EPYC).", "searches for saddles and their ends with a learned potential, and not DFT, 3 runs (123 atoms): 40 to 330 s each on one shared H100.", "turning groups about their bonds, with no energies: 3 s on 4 vCPUs (Intel Xeon).", "relaxations with a learned potential, and not DFT, 2 runs (123 atoms): 40 to 69 s each on one shared H100.", "checks of the proposed structures with the learned potential PET-MAD and D3(BJ), 2 runs (123 atoms): 30 to 313 s each on 8 vCPUs (AMD EPYC, Intel Xeon).", "r²SCAN+rVV10 relaxation in VASP, with the learned potential PET-MAD choosing the steps, 9 runs (108 to 123 atoms): 493 to 2,355 s each on 32 vCPUs (AMD EPYC, Intel Xeon).", "r²SCAN+rVV10 single point in VASP, after a rough start in RPBE, 12 runs (108 to 123 atoms): 292 to 593 s each on 32 vCPUs (AMD EPYC, Intel Xeon).", "r²SCAN+rVV10 relaxation of a molecule in VASP, with the learned potential PET-MAD choosing the steps, 3 runs (15 atoms): 373 to 7,446 s each on 8 vCPUs (AMD EPYC).", "r²SCAN+rVV10 single point of a molecule in VASP, after a rough start in RPBE (15 atoms): 295 s on 8 vCPUs (AMD EPYC).", "r²SCAN+rVV10 search for saddles and their ends in VASP, with the learned potential PET-MAD choosing the steps (123 atoms): 16,151 s on 32 vCPUs (AMD EPYC).", "search for the lowest product with the learned potential PET-MAD and D3(BJ) (123 atoms): 1,028 s on 16 vCPUs (AMD EPYC).", "rev-vdW-DF2 single point in VASP, after a rough start in RPBE, 5 runs (108 to 123 atoms): 323 to 519 s each on 16 vCPUs (AMD EPYC).", "RPBE single point in VASP, after a rough start in RPBE, 5 runs (108 to 123 atoms): 244 to 453 s each on 16 vCPUs (AMD EPYC).", "HSE06-D3(BJ) single point in VASP, after a rough start in RPBE, 5 runs (108 to 123 atoms): 932 to 1,413 s each on 32 vCPUs (AMD EPYC, Intel Xeon).", "rev-vdW-DF2 single point of a molecule in VASP, after a rough start in RPBE (15 atoms): 184 s on 8 vCPUs (AMD EPYC).", "RPBE single point of a molecule in VASP, after a rough start in RPBE (15 atoms): 129 s on 8 vCPUs (AMD EPYC).", "HSE06-D3(BJ) single point of a molecule in VASP, after a rough start in RPBE (15 atoms): 168 s on 8 vCPUs (AMD EPYC).", "r²SCAN+rVV10 force constants by finite differences in VASP, 4 runs (108 to 123 atoms): 5,106 to 16,853 s each on 32 vCPUs (AMD EPYC, Intel Xeon).", "r²SCAN+rVV10 force constants by finite differences in VASP (15 atoms): 5,890 s on 8 vCPUs (Intel Xeon)."]}